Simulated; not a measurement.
{"material": "As in Au", "family": "solutes and stacking faults in silver and gold", "design": {"metal": "Au", "solute": "As"}, "subject": "A solute's effect on the intrinsic stacking fault of an fcc metal", "method": "The DFT code: r²SCAN with PAW at 420 eV and Gaussian smearing of 0.2 eV, extrapolated to none. Periodic stacks of six close-packed layers of four atoms, with and without an intrinsic fault, have their atoms relaxed in a fixed cell, on a mesh of 15×15×5 k-points, or 17×17×6 in Cu. A solute's volume comes from the stress in a cube of 108 atoms, which the learned potential PET-OMat relaxes first. It has 6×6×6 k-points, or 3×3×3 where a solute off centre leaves too little symmetry, which moved three solutes' volumes by 0.3 to 0.8 Å³. Solutes from Ti to Co, Nb to Ru and Ta to Os are given a starting spin. If PET-OMat finds that a rattle lowers any stack with the solute, all four start from its rattled minima. Those stacks, and the ones with spin in Ag or Au, have 11×11×4 k-points, or 13×13×5 in Cu.", "check_against_measurements": {"summary": "Six pure metals' faults were compared with the medians of electron microscopy's values (among them Cockayne 1971, Stobbs 1971, Jenkins 1972, Carter 1977, Mills 1989 and Balk 2001), and the ratio between two of them was about 30% off. Five solutes' slopes were 1.6 mJ/m² off for each at.%, against 2.7 for predicting no change: Sn in Ag (Ruff 1967), and in Cu, where ours were all steeper, Al (Carter 1977 and others), Mn (Phil. Mag. A 56, 161, 1987), Zn (Howie 1961) and Ge (J. Phys. Soc. Japan 18 Suppl. II, 118, 1963), the last two being single alloys of 8 to 10 at.% that we set against other studies' pure Cu. A sixth, Mg in Al (Kritzinger 1967), whose measured change is within its own error, was missed by 36. Those slopes took the pure metal as the zero. After tests in thicker stacks the third layer replaced it, and the same five are then 0.95 mJ/m² off, which is no fresh test. Differences between solutes were tested only within Cu, while nothing checks a solute in Au or the added volume.", "properties": {"slope of the stacking-fault energy": {"bar": "missed, with an error of 1.6 mJ/m² on five solutes in Cu and Ag, which is just at the bar and beats the 2.7 of predicting no change, though counting an imprecise measurement in Al would make both about 15, and the slope's zero has since been changed", "least_change_taken_as_resolved": "2.4 mJ/m² per at.%"}}}, "limits": "All is at 0 K. The solute takes the place of a metal atom and lies at random, so it doesn't gather at the fault, and whether it would dissolve or precipitate isn't tested. Each solute has six images of itself two bond lengths away in its layer, with their spins parallel. The third layer is the slope's zero, which leaves out whatever the solute does from afar, as by swelling the lattice. For six solutes in Cu, five of them picked since their third layer lay far from the pure metal's value, stacks of twelve layers gave slopes within 1.0 mJ/m² of these with their own farthest layer as the zero, and within 2.6 with the pure metal as the zero. All four slopes that were checked in Cu were 0.4 to 1.2 mJ/m² too negative, so the sign of a slope smaller than that is unsure. A solute with spin starts from one state in each cell, and no lower one is sought. In the DFT code, another start lowered the unrelaxed stack with the solute beside the fault by 0.04 to 0.06 eV for Ti in Ag, by 0.02 for V in Au, and by under 0.01 for six other pairs. There 0.01 eV is 0.4 mJ/m² in the slope, so the sign of Ti's in Ag is unsure.", "values": [{"property": "volume that one dissolved atom adds", "value": 2.737, "unit": "Å³"}, {"property": "stacking-fault energy of the pure metal", "value": 32.428, "unit": "mJ/m²"}, {"property": "slope of the stacking-fault energy", "value": -5.229, "unit": "mJ/m² per at.%"}], "report": "Au is fcc here, with a = 4.124 Å and a bulk modulus of 153 GPa.\nIn the grain, As (in place of one Au, 12 neighbours at 2.80–3.06 Å and the next at 4.00) changes the volume by +2.74 Å³, or +16% of one Au atom's. The learned potential PET-OMat relaxed that cell, and r²SCAN relaxed it further.\nAt 0 K, the intrinsic stacking fault of pure Au costs 32.4 mJ/m². With As as a quarter of the first, second or third layer from the fault, it costs -9.6, 20.5 or 38.1. In so thin a stack the solute's images can shift all three alike, so the third is taken as the zero. A random solution has the first two's differences from it on both sides of the fault, so each at.% changes the fault's energy by -5.23 mJ/m².\nIn the learned potential PET-OMat a rattle lowers at least one of the stacks with As, so DFT relaxed all four from that potential's rattled minima. As ends 0.16 Å from the centre of its neighbours with no fault, and 0.00, 0.02 and 0.16 Å with one.", "cells": [{"cell": "clean grain", "k_mesh": [3, 3, 3], "energy_eV": -1421658.6467192245, "stress_GPa": [[0.0945, -0.0, -0.0], [-0.0, 0.0945, 0.0], [-0.0, 0.0, 0.0945]], "total_site_moment_bohr_magnetons": 0.0, "start_made_by": "the ideal lattice", "start_angstrom": {"symbols": ["Au", "Au", "Au", "Au", "Au", "Au", "Au", "Au", "Au", "Au", "Au", "Au", "Au", "Au", "Au", "Au", "Au", "Au", "Au", "Au", "Au", "Au", "Au", "Au", "Au", "Au", "Au", "Au", "Au", "Au", "Au", "Au", "Au", "Au", "Au", "Au", "Au", "Au", "Au", "Au", "Au", "Au", "Au", "Au", "Au", "Au", "Au", "Au", "Au", "Au", "Au", "Au", "Au", "Au", "Au", "Au", "Au", "Au", "Au", "Au", "Au", "Au", "Au", "Au", "Au", "Au", "Au", "Au", "Au", "Au", "Au", "Au", "Au", "Au", "Au", "Au", "Au", "Au", "Au", "Au", "Au", "Au", "Au", "Au", "Au", "Au", "Au", "Au", "Au", "Au", "Au", "Au", "Au", "Au", "Au", "Au", "Au", "Au", "Au", "Au", "Au", "Au", "Au", "Au", "Au", "Au", "Au", "Au"], "cell": [[12.3729, 0.0, 0.0], [0.0, 12.3729, 0.0], [0.0, 0.0, 12.3729]], "positions": [[0.0, 0.0, 0.0], [0.0, 2.06215, 2.06215], [2.06215, 0.0, 2.06215], [2.06215, 2.06215, 0.0], [0.0, 0.0, 4.1243], [0.0, 2.06215, 6.18645], [2.06215, 0.0, 6.18645], [2.06215, 2.06215, 4.1243], [0.0, 0.0, 8.2486], [0.0, 2.06215, 10.31075], [2.06215, 0.0, 10.31075], [2.06215, 2.06215, 8.2486], [0.0, 4.1243, 0.0], [0.0, 6.18645, 2.06215], [2.06215, 4.1243, 2.06215], [2.06215, 6.18645, 0.0], [0.0, 4.1243, 4.1243], [0.0, 6.18645, 6.18645], [2.06215, 4.1243, 6.18645], [2.06215, 6.18645, 4.1243], [0.0, 4.1243, 8.2486], [0.0, 6.18645, 10.31075], [2.06215, 4.1243, 10.31075], [2.06215, 6.18645, 8.2486], [0.0, 8.2486, 0.0], [0.0, 10.31075, 2.06215], [2.06215, 8.2486, 2.06215], [2.06215, 10.31075, 0.0], [0.0, 8.2486, 4.1243], [0.0, 10.31075, 6.18645], [2.06215, 8.2486, 6.18645], [2.06215, 10.31075, 4.1243], [0.0, 8.2486, 8.2486], [0.0, 10.31075, 10.31075], [2.06215, 8.2486, 10.31075], [2.06215, 10.31075, 8.2486], [4.1243, 0.0, 0.0], [4.1243, 2.06215, 2.06215], [6.18645, 0.0, 2.06215], [6.18645, 2.06215, 0.0], [4.1243, 0.0, 4.1243], [4.1243, 2.06215, 6.18645], [6.18645, 0.0, 6.18645], [6.18645, 2.06215, 4.1243], [4.1243, 0.0, 8.2486], [4.1243, 2.06215, 10.31075], [6.18645, 0.0, 10.31075], [6.18645, 2.06215, 8.2486], [4.1243, 4.1243, 0.0], [4.1243, 6.18645, 2.06215], [6.18645, 4.1243, 2.06215], [6.18645, 6.18645, 0.0], [4.1243, 4.1243, 4.1243], [4.1243, 6.18645, 6.18645], [6.18645, 4.1243, 6.18645], [6.18645, 6.18645, 4.1243], [4.1243, 4.1243, 8.2486], [4.1243, 6.18645, 10.31075], [6.18645, 4.1243, 10.31075], [6.18645, 6.18645, 8.2486], [4.1243, 8.2486, 0.0], [4.1243, 10.31075, 2.06215], [6.18645, 8.2486, 2.06215], [6.18645, 10.31075, 0.0], [4.1243, 8.2486, 4.1243], [4.1243, 10.31075, 6.18645], [6.18645, 8.2486, 6.18645], [6.18645, 10.31075, 4.1243], [4.1243, 8.2486, 8.2486], [4.1243, 10.31075, 10.31075], [6.18645, 8.2486, 10.31075], [6.18645, 10.31075, 8.2486], [8.2486, 0.0, 0.0], [8.2486, 2.06215, 2.06215], [10.31075, 0.0, 2.06215], [10.31075, 2.06215, 0.0], [8.2486, 0.0, 4.1243], [8.2486, 2.06215, 6.18645], [10.31075, 0.0, 6.18645], [10.31075, 2.06215, 4.1243], [8.2486, 0.0, 8.2486], [8.2486, 2.06215, 10.31075], [10.31075, 0.0, 10.31075], [10.31075, 2.06215, 8.2486], [8.2486, 4.1243, 0.0], [8.2486, 6.18645, 2.06215], [10.31075, 4.1243, 2.06215], [10.31075, 6.18645, 0.0], [8.2486, 4.1243, 4.1243], [8.2486, 6.18645, 6.18645], [10.31075, 4.1243, 6.18645], [10.31075, 6.18645, 4.1243], [8.2486, 4.1243, 8.2486], [8.2486, 6.18645, 10.31075], [10.31075, 4.1243, 10.31075], [10.31075, 6.18645, 8.2486], [8.2486, 8.2486, 0.0], [8.2486, 10.31075, 2.06215], [10.31075, 8.2486, 2.06215], [10.31075, 10.31075, 0.0], [8.2486, 8.2486, 4.1243], [8.2486, 10.31075, 6.18645], [10.31075, 8.2486, 6.18645], [10.31075, 10.31075, 4.1243], [8.2486, 8.2486, 8.2486], [8.2486, 10.31075, 10.31075], [10.31075, 8.2486, 10.31075], [10.31075, 10.31075, 8.2486]]}, "relaxed_by_dft_angstrom": {"symbols": ["Au", "Au", "Au", "Au", "Au", "Au", "Au", "Au", "Au", "Au", "Au", "Au", "Au", "Au", "Au", "Au", "Au", "Au", "Au", "Au", "Au", "Au", "Au", "Au", "Au", "Au", "Au", "Au", "Au", "Au", "Au", "Au", "Au", "Au", "Au", "Au", "Au", "Au", "Au", "Au", "Au", "Au", "Au", "Au", "Au", "Au", "Au", "Au", "Au", "Au", "Au", "Au", "Au", "Au", "Au", "Au", "Au", "Au", "Au", "Au", "Au", "Au", "Au", "Au", "Au", "Au", "Au", "Au", "Au", "Au", "Au", "Au", "Au", "Au", "Au", "Au", "Au", "Au", "Au", "Au", "Au", "Au", "Au", "Au", "Au", "Au", "Au", "Au", "Au", "Au", "Au", "Au", "Au", "Au", "Au", "Au", "Au", "Au", "Au", "Au", "Au", "Au", "Au", "Au", "Au", "Au", "Au", "Au"], "cell": [[12.3729, 0.0, 0.0], [0.0, 12.3729, 0.0], [0.0, 0.0, 12.3729]], "positions": [[0.0, 0.0, 0.0], [0.0, 2.06215, 2.06215], [2.06215, 0.0, 2.06215], [2.06215, 2.06215, 0.0], [0.0, 0.0, 4.1243], [0.0, 2.06215, 6.18645], [2.06215, 0.0, 6.18645], [2.06215, 2.06215, 4.1243], [0.0, 0.0, 8.2486], [0.0, 2.06215, 10.31075], [2.06215, 0.0, 10.31075], [2.06215, 2.06215, 8.2486], [0.0, 4.1243, 0.0], [0.0, 6.18645, 2.06215], [2.06215, 4.1243, 2.06215], [2.06215, 6.18645, 0.0], [0.0, 4.1243, 4.1243], [0.0, 6.18645, 6.18645], [2.06215, 4.1243, 6.18645], [2.06215, 6.18645, 4.1243], [0.0, 4.1243, 8.2486], [0.0, 6.18645, 10.31075], [2.06215, 4.1243, 10.31075], [2.06215, 6.18645, 8.2486], [0.0, 8.2486, 0.0], [0.0, 10.31075, 2.06215], [2.06215, 8.2486, 2.06215], [2.06215, 10.31075, 0.0], [0.0, 8.2486, 4.1243], [0.0, 10.31075, 6.18645], [2.06215, 8.2486, 6.18645], [2.06215, 10.31075, 4.1243], [0.0, 8.2486, 8.2486], [0.0, 10.31075, 10.31075], [2.06215, 8.2486, 10.31075], [2.06215, 10.31075, 8.2486], [4.1243, 0.0, 0.0], [4.1243, 2.06215, 2.06215], [6.18645, 0.0, 2.06215], [6.18645, 2.06215, 0.0], [4.1243, 0.0, 4.1243], [4.1243, 2.06215, 6.18645], [6.18645, 0.0, 6.18645], [6.18645, 2.06215, 4.1243], [4.1243, 0.0, 8.2486], [4.1243, 2.06215, 10.31075], [6.18645, 0.0, 10.31075], [6.18645, 2.06215, 8.2486], [4.1243, 4.1243, 0.0], [4.1243, 6.18645, 2.06215], [6.18645, 4.1243, 2.06215], [6.18645, 6.18645, 0.0], [4.1243, 4.1243, 4.1243], [4.1243, 6.18645, 6.18645], [6.18645, 4.1243, 6.18645], [6.18645, 6.18645, 4.1243], [4.1243, 4.1243, 8.2486], [4.1243, 6.18645, 10.31075], [6.18645, 4.1243, 10.31075], [6.18645, 6.18645, 8.2486], [4.1243, 8.2486, 0.0], [4.1243, 10.31075, 2.06215], [6.18645, 8.2486, 2.06215], [6.18645, 10.31075, 0.0], [4.1243, 8.2486, 4.1243], [4.1243, 10.31075, 6.18645], [6.18645, 8.2486, 6.18645], [6.18645, 10.31075, 4.1243], [4.1243, 8.2486, 8.2486], [4.1243, 10.31075, 10.31075], [6.18645, 8.2486, 10.31075], [6.18645, 10.31075, 8.2486], [8.2486, 0.0, 0.0], [8.2486, 2.06215, 2.06215], [10.31075, 0.0, 2.06215], [10.31075, 2.06215, 0.0], [8.2486, 0.0, 4.1243], [8.2486, 2.06215, 6.18645], [10.31075, 0.0, 6.18645], [10.31075, 2.06215, 4.1243], [8.2486, 0.0, 8.2486], [8.2486, 2.06215, 10.31075], [10.31075, 0.0, 10.31075], [10.31075, 2.06215, 8.2486], [8.2486, 4.1243, 0.0], [8.2486, 6.18645, 2.06215], [10.31075, 4.1243, 2.06215], [10.31075, 6.18645, 0.0], [8.2486, 4.1243, 4.1243], [8.2486, 6.18645, 6.18645], [10.31075, 4.1243, 6.18645], [10.31075, 6.18645, 4.1243], [8.2486, 4.1243, 8.2486], [8.2486, 6.18645, 10.31075], [10.31075, 4.1243, 10.31075], [10.31075, 6.18645, 8.2486], [8.2486, 8.2486, 0.0], [8.2486, 10.31075, 2.06215], [10.31075, 8.2486, 2.06215], [10.31075, 10.31075, 0.0], [8.2486, 8.2486, 4.1243], [8.2486, 10.31075, 6.18645], [10.31075, 8.2486, 6.18645], [10.31075, 10.31075, 4.1243], [8.2486, 8.2486, 8.2486], [8.2486, 10.31075, 10.31075], [10.31075, 8.2486, 10.31075], [10.31075, 10.31075, 8.2486]]}}, {"cell": "grain with one As", "site": "in place of one Au, 12 neighbours at 2.80–3.06 Å and the next at 4.00", "energy_from_the_grain_eV": 0.0, "k_mesh": [3, 3, 3], "energy_eV": -1413358.798131671, "stress_GPa": [[-0.1289, -0.0024, 0.0052], [-0.0024, -0.1246, 0.0008], [0.0052, 0.0008, -0.1253]], "total_site_moment_bohr_magnetons": 0.0, "start_made_by": "relaxation in the learned potential PET-OMat", "start_angstrom": {"symbols": ["As", "Au", "Au", "Au", "Au", "Au", "Au", "Au", "Au", "Au", "Au", "Au", "Au", "Au", "Au", "Au", "Au", "Au", "Au", "Au", "Au", "Au", "Au", "Au", "Au", "Au", "Au", "Au", "Au", "Au", "Au", "Au", "Au", "Au", "Au", "Au", "Au", "Au", "Au", "Au", "Au", "Au", "Au", "Au", "Au", "Au", "Au", "Au", "Au", "Au", "Au", "Au", "Au", "Au", "Au", "Au", "Au", "Au", "Au", "Au", "Au", "Au", "Au", "Au", "Au", "Au", "Au", "Au", "Au", "Au", "Au", "Au", "Au", "Au", "Au", "Au", "Au", "Au", "Au", "Au", "Au", "Au", "Au", "Au", "Au", "Au", "Au", "Au", "Au", "Au", "Au", "Au", "Au", "Au", "Au", "Au", "Au", "Au", "Au", "Au", "Au", "Au", "Au", "Au", "Au", "Au", "Au", "Au"], "cell": [[12.3729, 0.0, 0.0], [0.0, 12.3729, 0.0], [0.0, 0.0, 12.3729]], "positions": [[0.325474, 0.073726, -0.144372], [-0.020508, 2.05821, 2.064848], [2.072187, -0.001936, 2.078946], [2.11631, 2.103397, 0.009707], [-0.011022, 6.8e-05, 4.120169], [-0.009251, 2.0591, 6.191856], [2.052608, 0.001595, 6.187978], [2.051875, 2.065522, 4.128023], [-0.001785, 0.000981, 8.253044], [-0.012937, 2.074839, 10.304428], [2.137901, -0.001022, 10.256742], [2.065794, 2.075432, 8.238328], [-0.005766, 4.121425, 0.008688], [-0.010085, 6.18921, 2.069179], [2.051509, 4.132891, 2.077419], [2.049581, 6.190384, 0.008281], [-0.005774, 4.124392, 4.136603], [-0.003431, 6.18218, 6.204666], [2.056211, 4.128333, 6.189609], [2.053203, 6.188515, 4.133399], [-0.004201, 4.122205, 8.261675], [-0.008315, 6.189641, 10.327047], [2.063277, 4.136559, 10.309425], [2.057481, 6.189751, 8.255136], [-0.008018, 8.264874, 0.010064], [-0.023834, 10.3123, 2.070788], [2.049183, 8.249208, 2.07591], [2.086151, 10.29509, 0.010249], [-0.007045, 8.241818, 4.142594], [-0.009184, 10.312632, 6.192813], [2.056002, 8.247318, 6.191112], [2.050045, 10.308173, 4.130344], [-0.004457, 8.248028, 8.260013], [-0.01495, 10.309346, 10.312867], [2.057756, 8.248558, 10.313871], [2.061194, 10.300871, 8.239897], [4.159698, 0.000668, 0.00647], [4.138276, 2.068743, 2.081176], [6.188058, 0.000143, 2.078971], [6.193023, 2.06932, 0.010985], [4.113397, 0.001528, 4.133301], [4.123099, 2.071046, 6.184883], [6.171166, 0.002602, 6.1945], [6.187011, 2.069457, 4.136105], [4.135089, 0.002478, 8.239026], [4.157002, 2.080704, 10.303314], [6.196209, 0.000846, 10.315039], [6.197609, 2.071528, 8.246635], [4.12376, 4.135622, 0.008865], [4.115468, 6.190906, 2.0745], [6.186654, 4.132509, 2.076234], [6.165127, 6.187032, 0.008958], [4.118167, 4.12994, 4.131306], [4.118863, 6.189229, 6.1925], [6.185072, 4.13191, 6.191939], [6.181952, 6.189012, 4.134981], [4.125016, 4.13198, 8.249071], [4.12169, 6.192294, 10.312516], [6.193794, 4.135677, 10.312592], [6.186149, 6.189657, 8.250833], [4.115569, 8.245298, 0.00872], [4.131135, 10.306769, 2.076179], [6.183066, 8.245216, 2.074829], [6.190242, 10.304591, 0.011751], [4.117262, 8.248354, 4.131777], [4.121644, 10.308032, 6.185573], [6.184025, 8.247183, 6.192524], [6.185068, 10.3079, 4.13569], [4.123572, 8.2488, 8.250263], [4.149779, 10.296403, 10.308431], [6.190574, 8.24417, 10.313348], [6.193991, 10.307668, 8.248187], [8.255698, -0.000469, 0.013575], [8.244489, 2.064489, 2.075933], [10.301316, -0.00394, 2.067413], [10.297971, 2.061574, 0.016334], [8.228865, 0.001124, 4.146974], [8.248979, 2.067662, 6.191857], [10.30133, 0.00014, 6.19289], [10.302232, 2.060311, 4.129951], [8.239049, 0.00162, 8.251883], [8.249722, 2.065633, 10.320439], [10.304445, -0.002391, 10.329981], [10.302995, 2.05775, 8.255487], [8.231268, 4.136796, 0.010731], [8.245967, 6.188373, 2.074654], [10.304825, 4.127062, 2.069648], [10.301621, 6.189458, 0.012012], [8.249127, 4.130695, 4.135021], [8.250731, 6.188074, 6.195646], [10.311356, 4.123958, 6.195177], [10.311354, 6.186353, 4.134457], [8.253188, 4.129424, 8.253588], [8.247829, 6.189613, 10.316763], [10.301857, 4.12857, 10.325541], [10.311608, 6.188022, 8.25991], [8.22758, 8.235708, 0.010343], [8.24264, 10.308412, 2.076515], [10.302292, 8.247998, 2.072061], [10.298443, 10.312053, 0.017561], [8.247216, 8.245124, 4.136507], [8.247571, 10.309009, 6.194208], [10.310595, 8.248668, 6.196561], [10.30137, 10.311971, 4.134181], [8.251441, 8.248579, 8.254373], [8.247896, 10.309613, 10.320637], [10.302663, 8.250192, 10.325771], [10.305789, 10.314792, 8.256296]]}, "relaxed_by_dft_angstrom": {"symbols": ["As", "Au", "Au", "Au", "Au", "Au", "Au", "Au", "Au", "Au", "Au", "Au", "Au", "Au", "Au", "Au", "Au", "Au", "Au", "Au", "Au", "Au", "Au", "Au", "Au", "Au", "Au", "Au", "Au", "Au", "Au", "Au", "Au", "Au", "Au", "Au", "Au", "Au", "Au", "Au", "Au", "Au", "Au", "Au", "Au", "Au", "Au", "Au", "Au", "Au", "Au", "Au", "Au", "Au", "Au", "Au", "Au", "Au", "Au", "Au", "Au", "Au", "Au", "Au", "Au", "Au", "Au", "Au", "Au", "Au", "Au", "Au", "Au", "Au", "Au", "Au", "Au", "Au", "Au", "Au", "Au", "Au", "Au", "Au", "Au", "Au", "Au", "Au", "Au", "Au", "Au", "Au", "Au", "Au", "Au", "Au", "Au", "Au", "Au", "Au", "Au", "Au", "Au", "Au", "Au", "Au", "Au", "Au"], "cell": [[12.3729, 0.0, 0.0], [0.0, 12.3729, 0.0], [0.0, 0.0, 12.3729]], "positions": [[0.140524, 0.027988, -0.047899], [-0.007544, 2.068355, 2.074828], [2.069394, 0.000591, 2.080271], [2.07374, 2.078149, 0.009289], [-0.005595, 0.001246, 4.133355], [-0.002533, 2.067742, 6.191567], [2.062258, 0.001759, 6.191417], [2.06252, 2.068075, 4.133297], [-0.004587, 0.00121, 8.244868], [-0.007261, 2.074471, 10.307748], [2.074733, 0.000417, 10.302973], [2.063571, 2.068787, 8.24936], [-0.004738, 4.134663, 0.008123], [-0.001119, 6.189323, 2.073683], [2.063364, 4.130804, 2.073973], [2.062428, 6.189253, 0.007461], [0.000483, 4.1303, 4.134787], [0.00115, 6.187568, 6.194914], [2.065337, 4.129186, 6.192331], [2.06721, 6.188911, 4.133533], [-0.000993, 4.128581, 8.252973], [-0.002912, 6.189307, 10.3141], [2.06344, 4.131786, 10.313335], [2.064834, 6.188876, 8.25217], [-0.005205, 8.245717, 0.008244], [-0.007629, 10.309571, 2.072521], [2.06319, 8.247879, 2.073555], [2.071034, 10.300029, 0.009175], [0.001506, 8.245738, 4.135923], [-0.001586, 10.308357, 6.191628], [2.06678, 8.247952, 6.1922], [2.062751, 10.308584, 4.132964], [-0.000127, 8.247652, 8.252256], [-0.00726, 10.304153, 10.31098], [2.063248, 8.246845, 10.31347], [2.063783, 10.307521, 8.24954], [4.139387, 0.001361, 0.007874], [4.130488, 2.067887, 2.073918], [6.188374, 0.002237, 2.073771], [6.189177, 2.067438, 0.007011], [4.123976, 0.002541, 4.133357], [4.126493, 2.067, 6.192102], [6.179585, 0.003571, 6.195672], [6.187586, 2.068259, 4.133063], [4.122436, 0.002221, 8.255396], [4.131584, 2.06897, 10.313159], [6.189441, 0.001826, 10.314522], [6.188017, 2.067059, 8.25261], [4.123364, 4.127101, 0.006705], [4.128239, 6.18911, 2.07045], [6.189038, 4.129218, 2.069856], [6.180039, 6.187106, 0.005074], [4.127383, 4.128737, 4.132], [4.12717, 6.188651, 6.192919], [6.186982, 4.127437, 6.192789], [6.188527, 6.189011, 4.129816], [4.125975, 4.128114, 8.253312], [4.12638, 6.188843, 10.314622], [6.187802, 4.128834, 10.314011], [6.18657, 6.18868, 8.253609], [4.12405, 8.248489, 0.006309], [4.130057, 10.309074, 2.072897], [6.188733, 8.248534, 2.069928], [6.188689, 10.308277, 0.006472], [4.128353, 8.249419, 4.131934], [4.127657, 10.311323, 6.191734], [6.187984, 8.251485, 6.192278], [6.188099, 10.311284, 4.132745], [4.126975, 8.249386, 8.252511], [4.131254, 10.307286, 10.313382], [6.187625, 8.248117, 10.313018], [6.188704, 10.31167, 8.25188], [8.251274, 0.001132, 0.008565], [8.249057, 2.065675, 2.070991], [10.306247, 0.000452, 2.070829], [10.306654, 2.064697, 0.009792], [8.238653, 0.003371, 4.138949], [8.246303, 2.068413, 6.192539], [10.302672, 0.002402, 6.191798], [10.306222, 2.065703, 4.131495], [8.24292, 0.002924, 8.251606], [8.249422, 2.065897, 10.316146], [10.306066, 0.00034, 10.316566], [10.305711, 2.065813, 8.251777], [8.242146, 4.130936, 0.005256], [8.24782, 6.189044, 2.069398], [10.307598, 4.12848, 2.069803], [10.30267, 6.189262, 0.006155], [8.248791, 4.128922, 4.130904], [8.250452, 6.189301, 6.191706], [10.309258, 4.129396, 6.19127], [10.310317, 6.189517, 4.13138], [8.248032, 4.128218, 8.252771], [8.245955, 6.188744, 10.312414], [10.305349, 4.129286, 10.315917], [10.30891, 6.189418, 8.251467], [8.239896, 8.243878, 0.004912], [8.248537, 10.311338, 2.070677], [10.307499, 8.250071, 2.069974], [10.306468, 10.311342, 0.009885], [8.248837, 8.250027, 4.131083], [8.24717, 10.311575, 6.192139], [10.309909, 8.249326, 6.191286], [10.307071, 10.311697, 4.13124], [8.248216, 8.250212, 8.252001], [8.249112, 10.310514, 10.31599], [10.305443, 8.249193, 10.315764], [10.306737, 10.311437, 8.252131]]}}, {"cell": "close-packed stack, pure, with no fault", "dft_version": "0.2.0", "k_mesh": [15, 15, 5], "energy_eV": -315924.10330173257, "stress_GPa": [[-0.015, 0.0, -0.0], [0.0, -0.015, -0.0], [-0.0, -0.0, -0.097]], "total_site_moment_bohr_magnetons": 0.0, "start_made_by": "the ideal lattice", "start_angstrom": {"symbols": ["Au", "Au", "Au", "Au", "Au", "Au", "Au", "Au", "Au", "Au", "Au", "Au", "Au", "Au", "Au", "Au", "Au", "Au", "Au", "Au", "Au", "Au", "Au", "Au"], "cell": [[5.832217, -0.0, -0.0], [2.916108, 5.050848, -0.0], [0.0, -0.0, 14.285955]], "positions": [[0.0, 0.0, 0.0], [1.458054, 2.525424, -0.0], [2.916108, -0.0, -0.0], [4.374163, 2.525424, -0.0], [1.458054, 0.841808, 2.380993], [2.916108, 3.367232, 2.380993], [4.374163, 0.841808, 2.380993], [5.832217, 3.367232, 2.380993], [2.916108, 1.683616, 4.761985], [4.374163, 4.20904, 4.761985], [5.832217, 1.683616, 4.761985], [7.290271, 4.20904, 4.761985], [4.374163, 2.525424, 7.142978], [2.916108, -0.0, 7.142978], [1.458054, 2.525424, 7.142978], [-0.0, -0.0, 7.142978], [5.832217, 3.367232, 9.52397], [4.374163, 0.841808, 9.52397], [2.916108, 3.367232, 9.52397], [1.458054, 0.841808, 9.52397], [7.290271, 4.20904, 11.904963], [5.832217, 1.683616, 11.904963], [4.374163, 4.20904, 11.904963], [2.916108, 1.683616, 11.904963]]}, "relaxed_by_dft_angstrom": {"symbols": ["Au", "Au", "Au", "Au", "Au", "Au", "Au", "Au", "Au", "Au", "Au", "Au", "Au", "Au", "Au", "Au", "Au", "Au", "Au", "Au", "Au", "Au", "Au", "Au"], "cell": [[5.832217, 0.0, 0.0], [2.916108, 5.050848, 0.0], [0.0, 0.0, 14.285955]], "positions": [[0.0, 0.0, 0.0], [1.458054, 2.525424, 0.0], [2.916109, 0.0, 0.0], [4.374163, 2.525424, 0.0], [1.458054, 0.841808, 2.380993], [2.916108, 3.367232, 2.380993], [4.374163, 0.841808, 2.380993], [5.832217, 3.367232, 2.380993], [2.916108, 1.683616, 4.761985], [4.374162, 4.20904, 4.761985], [5.832217, 1.683616, 4.761985], [7.290271, 4.20904, 4.761985], [4.374163, 2.525424, 7.142978], [2.916109, 0.0, 7.142978], [1.458054, 2.525424, 7.142978], [0.0, 0.0, 7.142978], [5.832217, 3.367232, 9.52397], [4.374163, 0.841808, 9.52397], [2.916108, 3.367232, 9.52397], [1.458054, 0.841808, 9.52397], [7.290271, 4.20904, 11.904963], [5.832217, 1.683616, 11.904963], [4.374162, 4.20904, 11.904963], [2.916108, 1.683616, 11.904963]]}}, {"cell": "close-packed stack, pure, with a fault", "dft_version": "0.2.0", "k_mesh": [15, 15, 5], "energy_eV": -315924.04367956345, "stress_GPa": [[0.1428, 0.0055, 0.0061], [0.0055, 0.1492, -0.0035], [0.0061, -0.0035, -0.6227]], "total_site_moment_bohr_magnetons": 0.0, "start_made_by": "the ideal lattice", "start_angstrom": {"symbols": ["Au", "Au", "Au", "Au", "Au", "Au", "Au", "Au", "Au", "Au", "Au", "Au", "Au", "Au", "Au", "Au", "Au", "Au", "Au", "Au", "Au", "Au", "Au", "Au"], "cell": [[5.832217, -0.0, -0.0], [2.916108, 5.050848, -0.0], [-1.458054, 0.841808, 14.285955]], "positions": [[0.0, 0.0, 0.0], [1.458054, 2.525424, -0.0], [2.916108, -0.0, -0.0], [4.374163, 2.525424, -0.0], [1.458054, 0.841808, 2.380993], [2.916108, 3.367232, 2.380993], [4.374163, 0.841808, 2.380993], [5.832217, 3.367232, 2.380993], [2.916108, 1.683616, 4.761985], [4.374163, 4.20904, 4.761985], [5.832217, 1.683616, 4.761985], [7.290271, 4.20904, 4.761985], [4.374163, 2.525424, 7.142978], [5.832217, 5.050848, 7.142978], [1.458054, 2.525424, 7.142978], [2.916108, 5.050848, 7.142978], [5.832217, 3.367232, 9.52397], [4.374163, 0.841808, 9.52397], [2.916108, 3.367232, 9.52397], [1.458054, 0.841808, 9.52397], [1.458054, 4.20904, 11.904963], [0.0, 1.683616, 11.904963], [4.374163, 4.20904, 11.904963], [2.916108, 1.683616, 11.904963]]}, "relaxed_by_dft_angstrom": {"symbols": ["Au", "Au", "Au", "Au", "Au", "Au", "Au", "Au", "Au", "Au", "Au", "Au", "Au", "Au", "Au", "Au", "Au", "Au", "Au", "Au", "Au", "Au", "Au", "Au"], "cell": [[5.832217, 0.0, 0.0], [2.916108, 5.050848, 0.0], [-1.458054, 0.841808, 14.285955]], "positions": [[-7.6e-05, 4.4e-05, 0.008715], [1.457978, 2.525468, 0.008715], [2.916033, 4.4e-05, 0.008715], [4.374087, 2.525468, 0.008715], [1.45807, 0.841799, 2.394103], [2.916124, 3.367223, 2.394103], [4.374178, 0.841799, 2.394103], [5.832232, 3.367223, 2.394103], [2.916099, 1.683621, 4.766628], [4.374153, 4.209045, 4.766628], [5.832208, 1.683621, 4.766628], [7.290262, 4.209045, 4.766628], [4.374172, 2.525419, 7.138335], [5.832226, 5.050843, 7.138335], [1.458063, 2.525419, 7.138335], [2.916117, 5.050843, 7.138335], [5.832201, 3.367241, 9.51086], [4.374147, 0.841817, 9.51086], [2.916093, 3.367241, 9.51086], [1.458039, 0.841817, 9.51086], [1.45813, 4.208996, 11.896248], [7.6e-05, 1.683572, 11.896248], [4.374238, 4.208996, 11.896248], [2.916184, 1.683572, 11.896248]]}}, {"cell": "close-packed stack, one As, with no fault", "k_mesh": [11, 11, 4], "energy_eV": -307624.25305590674, "stress_GPa": [[0.1697, -0.0, 0.0], [-0.0, 0.1697, 0.0], [0.0, 0.0, 0.2578]], "total_site_moment_bohr_magnetons": 0.0, "start_made_by": "relaxation in the learned potential PET-OMat", "start_angstrom": {"symbols": ["As", "Au", "Au", "Au", "Au", "Au", "Au", "Au", "Au", "Au", "Au", "Au", "Au", "Au", "Au", "Au", "Au", "Au", "Au", "Au", "Au", "Au", "Au", "Au"], "cell": [[5.844945, 0.0, 0.0], [2.922472, 5.061871, 0.0], [0.0, 0.0, 14.317132]], "positions": [[-0.007824, 0.013175, -0.38107], [1.338484, 2.331277, 0.071808], [3.156431, 0.020062, 0.071808], [4.249028, 2.750058, 0.071808], [1.473683, 0.815642, 2.45502], [2.868851, 3.390789, 2.45502], [4.40141, 0.894965, 2.45502], [5.83712, 3.387756, 2.410457], [2.914648, 1.700465, 4.844578], [4.374042, 4.228212, 4.802065], [5.840803, 1.700465, 4.802065], [7.296516, 4.234591, 4.802065], [4.379936, 2.550385, 7.168076], [2.918056, 0.006529, 7.168076], [1.445952, 2.544482, 7.168076], [-0.007824, 0.013175, 7.184059], [5.83712, 3.387756, 9.530763], [4.367723, 0.864244, 9.532208], [2.9123, 3.376976, 9.532208], [1.463921, 0.860176, 9.532208], [7.281433, 4.196518, 11.882595], [5.815373, 1.732563, 11.882595], [4.414555, 4.234186, 11.882595], [2.914648, 1.700465, 11.968069]]}, "relaxed_by_dft_angstrom": {"symbols": ["As", "Au", "Au", "Au", "Au", "Au", "Au", "Au", "Au", "Au", "Au", "Au", "Au", "Au", "Au", "Au", "Au", "Au", "Au", "Au", "Au", "Au", "Au", "Au"], "cell": [[5.844945, 0.0, 0.0], [2.922472, 5.061871, 0.0], [0.0, 0.0, 14.317132]], "positions": [[-0.007824, 0.013175, -0.146149], [1.427825, 2.496565, 0.027054], [2.968617, 0.014789, 0.027054], [4.347502, 2.590042, 0.027054], [1.457504, 0.847769, 2.410905], [2.904763, 3.388737, 2.410905], [4.381677, 0.86489, 2.410905], [5.83712, 3.387756, 2.406975], [2.914648, 1.700465, 4.806861], [4.373686, 4.232028, 4.786174], [5.837677, 1.698249, 4.786174], [7.299998, 4.232991, 4.786174], [4.378582, 2.546215, 7.164894], [2.915122, 0.009787, 7.164894], [1.450241, 2.545394, 7.164894], [-0.007824, 0.013175, 7.170655], [5.83712, 3.387756, 9.548687], [4.373642, 0.857636, 9.541435], [2.915062, 3.385406, 9.541435], [1.455239, 0.858354, 9.541435], [7.29486, 4.218969, 11.925779], [5.828102, 1.709709, 11.925779], [4.388399, 4.234589, 11.925779], [2.914648, 1.700465, 11.93642]]}}, {"cell": "close-packed stack, one As in layer 1 from a fault", "k_mesh": [11, 11, 4], "energy_eV": -307624.27085012954, "stress_GPa": [[0.3539, 0.0042, -0.0181], [0.0042, 0.361, 0.0094], [-0.0181, 0.0094, 0.3262]], "total_site_moment_bohr_magnetons": 0.0, "start_made_by": "relaxation in the learned potential PET-OMat", "start_angstrom": {"symbols": ["As", "Au", "Au", "Au", "Au", "Au", "Au", "Au", "Au", "Au", "Au", "Au", "Au", "Au", "Au", "Au", "Au", "Au", "Au", "Au", "Au", "Au", "Au", "Au"], "cell": [[5.844945, 0.0, 0.0], [2.922472, 5.061871, 0.0], [-1.461236, 0.843645, 14.317132]], "positions": [[0.008116, -0.025813, 0.346762], [1.356668, 2.295158, -0.062362], [3.165677, -0.016541, -0.061488], [4.262868, 2.701531, -0.060457], [1.50187, 0.811518, 2.435722], [2.906879, 3.319862, 2.43545], [4.376867, 0.84926, 2.436293], [5.850554, 3.348347, 2.332434], [2.924906, 1.661046, 4.79148], [4.396803, 4.186986, 4.78192], [5.847331, 1.671871, 4.77998], [7.298785, 4.182457, 4.7792], [4.384178, 2.503286, 7.147474], [5.848089, 5.036962, 7.147613], [1.460484, 2.501903, 7.155048], [2.92046, 5.033675, 7.129307], [5.83644, 3.349521, 9.507075], [4.385722, 0.815219, 9.507081], [2.927042, 3.355794, 9.502576], [1.460756, 0.807103, 9.501908], [1.422004, 4.194919, 11.868914], [0.015663, 1.623825, 11.866602], [4.383678, 4.191757, 11.915806], [2.943234, 1.693433, 11.861233]]}, "relaxed_by_dft_angstrom": {"symbols": ["As", "Au", "Au", "Au", "Au", "Au", "Au", "Au", "Au", "Au", "Au", "Au", "Au", "Au", "Au", "Au", "Au", "Au", "Au", "Au", "Au", "Au", "Au", "Au"], "cell": [[5.844945, 0.0, 0.0], [2.922472, 5.061871, 0.0], [-1.461236, 0.843645, 14.317132]], "positions": [[0.00038, -0.024987, -0.004604], [1.481014, 2.523297, 0.001276], [2.90044, -0.02077, 0.001219], [4.393358, 2.483934, -0.000207], [1.459957, 0.818799, 2.401109], [2.927793, 3.346, 2.399736], [4.383482, 0.810024, 2.403471], [5.844569, 3.346095, 2.37288], [2.923786, 1.660126, 4.779175], [4.388363, 4.189354, 4.774475], [5.847496, 1.662923, 4.774709], [7.306519, 4.187982, 4.774707], [4.386854, 2.50433, 7.151112], [5.847902, 5.034922, 7.151059], [1.46394, 2.504583, 7.156723], [2.925543, 5.035385, 7.148212], [5.845012, 3.349855, 9.528917], [4.387703, 0.816585, 9.521041], [2.929013, 3.349435, 9.527569], [1.464077, 0.8135, 9.527732], [1.468422, 4.189422, 11.905951], [0.000967, 1.664793, 11.907732], [4.386348, 4.191251, 11.93438], [2.922134, 1.65624, 11.907196]]}}, {"cell": "close-packed stack, one As in layer 2 from a fault", "k_mesh": [11, 11, 4], "energy_eV": -307624.21522939287, "stress_GPa": [[0.3929, 0.002, -0.0187], [0.002, 0.3957, 0.0112], [-0.0187, 0.0112, 0.0376]], "total_site_moment_bohr_magnetons": 0.0, "start_made_by": "relaxation in the learned potential PET-OMat", "start_angstrom": {"symbols": ["Au", "Au", "Au", "Au", "As", "Au", "Au", "Au", "Au", "Au", "Au", "Au", "Au", "Au", "Au", "Au", "Au", "Au", "Au", "Au", "Au", "Au", "Au", "Au"], "cell": [[5.844945, 0.0, 0.0], [2.922472, 5.061871, 0.0], [-1.461236, 0.843645, 14.317132]], "positions": [[0.025643, -0.062491, -0.057014], [1.422007, 2.499798, -0.056759], [2.945108, 0.009467, -0.055317], [4.387767, 2.503328, -0.024058], [1.466818, 0.822487, 2.741306], [2.803432, 3.149185, 2.325176], [4.622625, 0.812564, 2.326699], [5.73363, 3.555546, 2.327619], [2.96355, 1.654402, 4.818038], [4.361208, 4.162896, 4.817725], [5.83447, 1.696907, 4.818624], [7.307759, 4.192233, 4.7387], [4.386045, 2.503978, 7.171087], [5.85446, 5.030662, 7.168652], [1.462104, 2.512459, 7.165412], [2.915492, 5.02929, 7.165511], [5.846487, 3.346445, 9.52968], [4.387236, 0.818002, 9.529897], [2.924329, 3.344295, 9.523726], [1.461348, 0.81439, 9.515531], [1.467016, 4.186608, 11.888116], [0.003438, 1.658244, 11.895909], [4.380005, 4.189659, 11.885603], [2.92311, 1.662737, 11.885684]]}, "relaxed_by_dft_angstrom": {"symbols": ["Au", "Au", "Au", "Au", "As", "Au", "Au", "Au", "Au", "Au", "Au", "Au", "Au", "Au", "Au", "Au", "Au", "Au", "Au", "Au", "Au", "Au", "Au", "Au"], "cell": [[5.844945, 0.0, 0.0], [2.922472, 5.061871, 0.0], [-1.461236, 0.843645, 14.317132]], "positions": [[-0.002394, -0.023537, -0.007668], [1.466841, 2.50688, -0.007364], [2.923266, -0.030998, -0.006844], [4.385968, 2.50426, -0.012633], [1.459516, 0.818416, 2.406917], [2.933692, 3.365036, 2.387176], [4.364379, 0.816629, 2.385537], [5.854528, 3.329494, 2.388162], [2.926283, 1.666148, 4.78075], [4.392112, 4.188242, 4.781958], [5.844154, 1.657803, 4.777581], [7.308859, 4.192377, 4.77663], [4.387897, 2.502687, 7.161367], [5.848742, 5.03465, 7.157686], [1.464525, 2.502508, 7.155426], [2.92687, 5.034012, 7.155541], [5.848965, 3.346034, 9.529711], [4.387876, 0.815188, 9.529856], [2.924597, 3.347427, 9.529087], [1.463307, 0.816672, 9.530712], [1.462517, 4.191587, 11.91117], [0.002264, 1.66015, 11.917942], [4.386163, 4.191757, 11.908292], [2.924163, 1.659672, 11.908553]]}}, {"cell": "close-packed stack, one As in layer 3 from a fault", "k_mesh": [11, 11, 4], "energy_eV": -307624.18269524665, "stress_GPa": [[0.3182, 0.0021, -0.0257], [0.0021, 0.314, 0.0136], [-0.0257, 0.0136, -0.259]], "total_site_moment_bohr_magnetons": 0.0, "start_made_by": "relaxation in the learned potential PET-OMat", "start_angstrom": {"symbols": ["Au", "Au", "Au", "Au", "Au", "Au", "Au", "Au", "As", "Au", "Au", "Au", "Au", "Au", "Au", "Au", "Au", "Au", "Au", "Au", "Au", "Au", "Au", "Au"], "cell": [[5.844945, 0.0, 0.0], [2.922472, 5.061871, 0.0], [-1.461236, 0.843645, 14.317132]], "positions": [[-0.00538, 0.015021, -0.005595], [1.4502, 2.552308, -0.010061], [2.914237, 0.004809, -0.003729], [4.386432, 2.546881, -0.003718], [1.438212, 0.823178, 2.349273], [2.893184, 3.421848, 2.34943], [4.417954, 0.861668, 2.349145], [5.839222, 3.389773, 2.429201], [2.918191, 1.704978, 4.394956], [4.264819, 4.026472, 4.846605], [6.073598, 1.708611, 4.844556], [7.174092, 4.432453, 4.844657], [4.392289, 2.498412, 7.222186], [5.790123, 5.075137, 7.2236], [1.477227, 2.578869, 7.222924], [2.911949, 5.073472, 7.178729], [5.838259, 3.384874, 9.606085], [4.373976, 0.850978, 9.571193], [2.916353, 3.386756, 9.563614], [1.447197, 0.858185, 9.564075], [1.458256, 4.23577, 11.94245], [-0.007814, 1.697463, 11.942921], [4.36884, 4.231805, 11.926642], [2.910032, 1.698954, 11.943087]]}, "relaxed_by_dft_angstrom": {"symbols": ["Au", "Au", "Au", "Au", "Au", "Au", "Au", "Au", "As", "Au", "Au", "Au", "Au", "Au", "Au", "Au", "Au", "Au", "Au", "Au", "Au", "Au", "Au", "Au"], "cell": [[5.844945, 0.0, 0.0], [2.922472, 5.061871, 0.0], [-1.461236, 0.843645, 14.317132]], "positions": [[-0.009777, 0.014351, 0.013426], [1.450707, 2.544707, 0.00092], [2.911646, 0.012695, 0.007735], [4.373813, 2.546889, 0.007595], [1.446841, 0.847096, 2.397935], [2.90579, 3.396456, 2.396359], [4.385672, 0.856887, 2.392259], [5.837671, 3.385678, 2.398651], [2.928823, 1.691237, 4.630875], [4.362261, 4.201022, 4.801567], [5.87092, 1.702355, 4.804551], [7.280203, 4.257066, 4.802979], [4.378348, 2.537292, 7.178062], [5.831978, 5.076438, 7.17811], [1.45901, 2.548091, 7.177505], [2.915169, 5.074534, 7.173648], [5.83698, 3.389267, 9.565755], [4.374262, 0.858453, 9.548538], [2.915115, 3.386648, 9.546039], [1.454874, 0.859444, 9.545848], [1.454914, 4.23503, 11.929745], [-0.008523, 1.699837, 11.929538], [4.371688, 4.234801, 11.928526], [2.913062, 1.702403, 11.93606]]}}], "run_times": ["r²SCAN equation of state in the DFT code (1 atoms): 14 s on 16 vCPUs (Intel Xeon).", "vibrations with the learned potential PET-OMat (108 atoms): 68 s on 16 vCPUs (Intel Xeon).", "search for sites, and vibrations, with the learned potential PET-OMat (108 atoms): 103 s on 16 vCPUs (AMD EPYC).", "r²SCAN relaxation, 4 runs (24 to 108 atoms): 36 to 325 s each on 16 vCPUs (AMD EPYC).", "r²SCAN relaxation, 5 runs (24 to 108 atoms): 57 to 589 s each on 60 vCPUs (AMD EPYC, Intel Xeon).", "search for states of lower symmetry with the learned potential PET-OMat (24 atoms): 37 s on 16 vCPUs (AMD EPYC)."]}